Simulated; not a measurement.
{"formula": "C13H8BrNO3S", "space_group": "P-1", "property": "spin–orbit splittings at the band edges", "method": {"name": "r²SCAN with spin–orbit coupling", "program": "dft", "known_error": "In our tests on 11 semiconductors with no atom heavier than tellurium, r²SCAN's split-off energies were typically 5% under the measured ones (in Carrier and Wei, arXiv:cond-mat/0403409), while its gaps are usually too narrow, and its spin splittings have had only one test against measurement (Sakano et al., arXiv:1205.3005)."}, "notes": ["The bands, and so the gap, were made self-consistent with spin–orbit coupling, with no atom moved.", "The crystal has an inversion, which with time reversal keeps every level twofold, so no band's spins are split.", "Coordinates of k are in the reciprocal axes of the conventional cell."], "caution": "The crystal's structure or ground state is in some doubt; see the notes after the results.", "values": {"r²SCAN_gap_without_the_coupling_eV": 1.92, "r²SCAN_gap_with_the_coupling_eV": 1.92, "valence_top_at": "near k = (0.5, 0.45, 0.19)", "conduction_bottom_at": "zone-boundary point k = (0.5, 0, 0)", "valence_spin_splitting_meV": 0, "valence_spin_splitting_coefficient_α_eV_Å": 0, "conduction_spin_splitting_meV": 0, "conduction_spin_splitting_coefficient_α_eV_Å": 0}, "structure": {"cell": {"a": 4.703, "b": 10.355, "c": 12.59, "alpha": 82.96, "beta": 82.27, "gamma": 82.65}, "sites": [["C", "2i", 0.0154, 0.0043, 0.2846], ["C", "2i", 0.0303, 0.5381, 0.6875], ["C", "2i", 0.0509, 0.6101, 0.1499], ["C", "2i", 0.048, 0.0125, 0.8155], ["C", "2i", 0.0828, 0.4964, 0.7944], ["C", "2i", 0.1461, 0.5256, 0.3626], ["C", "2i", 0.1991, 0.1029, 0.2795], ["C", "2i", 0.2289, 0.6746, 0.1992], ["C", "2i", 0.2689, 0.6327, 0.3059], ["C", "2i", 0.267, 0.561, 0.8496], ["C", "2i", 0.2745, 0.1616, 0.176], ["C", "2i", 0.3876, 0.6707, 0.8095], ["C", "2i", 0.4333, 0.2709, 0.127], ["H", "2i", 0.0119, 0.6425, 0.0674], ["H", "2i", 0.0672, 0.0504, 0.6415], ["H", "2i", 0.1299, 0.6199, 0.6424], ["H", "2i", 0.1825, 0.0814, 0.8346], ["H", "2i", 0.1944, 0.4926, 0.4437], ["H", "2i", 0.3357, 0.7552, 0.1561], ["H", "2i", 0.31, 0.5155, 0.9292], ["H", "2i", 0.3541, 0.7194, 0.7304], ["O", "2i", 0.4133, 0.3108, 0.0313], ["O", "2i", 0.4294, 0.2091, 0.6906], ["O", "2i", 0.4565, 0.6698, 0.4579], ["N", "2i", 0.4445, 0.7022, 0.3611], ["S", "2i", 0.1127, 0.0904, 0.0853], ["Br", "2i", 0.3072, 0.1474, 0.4078]], "relaxed_in": "r²SCAN+rVV10", "starting_structure": "a measured one from the Crystallography Open Database"}, "ground_state": {"method": "r²SCAN+rVV10", "program": "dft", "energy_above_hull_meV_per_atom": 414, "magnetic_order": "none"}, "notes_on_the_results": {"notes": ["Without the coupling, neither edge is a threefold level that lies clear of the other bands, so no split-off energy is given.", "The remaining notes are on the crystal's structure and ground state.", "Its volume ends 8% smaller than in the measured structure from which it began. The calculation leaves out thermal and zero-point expansion.", "In our tests on crystals of molecules, so narrow a gap in r²SCAN+rVV10 was typically 25 to 40% narrower than HSE06's, which may itself be too narrow."]}, "run_times": {"this_property": ["r²SCAN single point, 2 runs (54 atoms): 4 s (20 k-points) and 16 s (80 k-points) on 16 vCPUs (AMD EPYC).", "r²SCAN single point with band energies, 2 runs (54 atoms, 20 k-points): 13 s (bands at 76 k-points) and 17 s (bands at 15 k-points) on 16 vCPUs.", "r²SCAN+SOC single point with band energies (54 atoms, 20 k-points, with a search for the band edges over many further k-points): 19 s on 16 vCPUs (AMD EPYC).", "Together these used 18 vCPU-minutes."]}}